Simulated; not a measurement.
{"material": "KNbO₃/Ba₀.₅Pb₀.₅TiO₃ on KNbO₃(001)", "family": "junctions of perovskite oxides", "design": {"substrate": "KNbO3", "face": "001", "first": "KNbO3", "second": "Ba0.5Pb0.5TiO3"}, "junction": "KNbO₃/Ba₀.₅Pb₀.₅TiO₃ on KNbO₃(001)", "structure": "perovskite", "substrate": "KNbO₃", "face": "(001)", "method": {"program": "dft", "version": "0.2.0 for most permittivities and relaxations of superlattices", "settings": "PAW at 520 eV. Each layer is relaxed in r²SCAN as a strained bulk crystal. Its band edges are those of a dielectric-dependent hybrid, which is PBE0 with its share of exact exchange set once to the inverse of the layer's electronic permittivity in r²SCAN. r²SCAN adds the shifts from a finer k-mesh and from spin–orbit coupling. The potentials at the atoms of an r²SCAN superlattice line up the two layers, whose middles are held while the interfaces relax, and the barriers are the mean of its two interfaces'."}, "check_against_measurements": {"summary": "The barrier for holes was compared with five measured junctions (Schafranek et al., 2011; Treske et al., 2015; Baniecki et al., 2017; Kim et al., 2019; Hoffmann et al., 2026), which are too few for a verdict. Two of the five are photoemission values that their authors think 0.3 and 0.4 eV too small, and two more junctions were left out since laboratories disagree. Its mean error was 0.58 eV in a value, more than the measured values' mean size of 0.34 eV, and 0.43 eV in a change between two junctions, which beats predicting no change (0.73 eV) only through one of the five. Two barriers calculated as 1.1 eV were measured as 0.16 and 0.30 eV, and one calculated as −0.54 eV as 0.15 eV. HSE06, which hadn't been chosen beforehand, did better on the same five, with 0.37 eV in a value and 0.16 eV in a change. The barrier for electrons did worse than predicting no change, with a mean error of 1.2 eV on six junctions, whose values were derived from valence offsets and gaps, or from tunnelling fits that their authors call underestimates (Kim et al., 2017 and 2019; Cho et al., 2021). Alloys and the gaps are unchecked.", "properties": {"barrier for holes": {"bar": "missed, with too few cases, an error in a change of 0.43 eV, against a bar of 0.35 and 0.73 for predicting no change, and an error in a value of 0.58 eV, against a bar of 0.17", "least_change_taken_as_resolved": "0.75 eV"}}, "failed": {"barrier for electrons": "an error in a change of 0.83 eV, against a bar of 0.13 and 0.27 for predicting no change"}}, "warnings": "An alloy is one small ordered cell, the interfaces are undoped, and the atoms don't vibrate. Whether a layer could be grown, or would relax its strain, separate or take another structure, is untested. Each bulk layer keeps a centre of inversion, so a ferroelectric is calculated unpolarised. The superlattice's free planes can polarise. In five junctions with a titanate, barring their moves in the plane changed the r²SCAN line-up by up to 0.05 eV. Relaxed in the DFT code's r²SCAN, eleven alloys' lattice constants lay from 0.1% below to 0.8% above the interpolated ones, so an alloy's strains can be out by that much. Two B cations in equal amounts are in rock-salt order, whose gap may be far from a random alloy's. The layers share an AO plane at one interface and a BO₂ plane at the other, and the barriers are the mean of the two. Those planes leave no charge even where the cations' valences differ, so any electron gas is left out.", "definitions": "The barrier for electrons is the second layer's conduction edge less the first's, and that for holes is the first's valence edge less the second's. Of the four methods, the last is the result, and the only one that the check against measurements speaks of. The substrate only sets the lattice in the plane. Strain is positive under tension, against a lattice that in an alloy is interpolated linearly between calculated ones.", "barriers_from_the_first_layer_into_the_second_eV": {"r²SCAN": {"electrons": 0.305, "holes": -0.375}, "HSE06": {"electrons": 0.505, "holes": -0.646}, "dielectric-dependent hybrid": {"electrons": 0.362, "holes": -0.673}, "that hybrid with spin–orbit coupling": {"electrons": 0.381, "holes": -0.678}}, "calculated_alignment": "staggered (type II)", "layers": [{"material": "KNbO₃", "is_an_ordered_model_of_an_alloy": false, "strains_along_the_cell_vectors_in_the_plane_percent": [0.0, 0.0], "principal_strains_in_the_plane_percent": [0.0, 0.0], "strain_along_the_growth_percent": 0.0, "mean_bonds_A": {"Nb–O": 1.998}, "mean_B_O_B_angles_degrees": {"in the plane": 180.0, "across the plane": 180.0}, "electronic_permittivity_r2scan": 5.73, "share_of_exact_exchange": 0.174, "orbitals_of_the_edges_r2scan": {"valence": {"O 2p": 1.0}, "conduction": {"Nb 4d": 1.0}}, "gap_eV": {"r²SCAN": 1.947, "HSE06": 2.828, "dielectric-dependent hybrid": 2.934, "that hybrid with spin–orbit coupling": 2.889}, "structure_before_relaxing_A": {"symbols": ["O", "O", "O", "O", "O", "O", "O", "O", "O", "O", "O", "O", "Nb", "Nb", "Nb", "Nb", "K", "K", "K", "K"], "cell": [[5.652, 0.0, 0.0], [0.0, 5.652, 0.0], [0.0, 0.0, 7.992]], "positions": [[1.2717, 1.5543, -0.199828], [4.0977, 1.2717, 0.199828], [1.5543, 4.3803, -0.199828], [4.3803, 4.0977, 0.199828], [0.28256, 0.0, 1.998], [2.54344, 2.826, 1.998], [1.2717, 1.5543, 4.195828], [4.0977, 1.2717, 3.796172], [1.5543, 4.3803, 4.195828], [4.3803, 4.0977, 3.796172], [-0.28256, 0.0, 5.994], [3.10856, 2.826, 5.994], [0.0, 0.0, 0.0], [2.826, 2.826, 0.0], [0.0, 0.0, 3.996], [2.826, 2.826, 3.996], [2.826, 0.0, 1.998], [0.0, 2.826, 1.998], [2.826, 0.0, 5.994], [0.0, 2.826, 5.994]]}, "structure_after_relaxing_A": {"symbols": ["O", "O", "O", "O", "O", "O", "O", "O", "O", "O", "O", "O", "Nb", "Nb", "Nb", "Nb", "K", "K", "K", "K"], "cell": [[5.652, 0.0, 0.0], [0.0, 5.652, 0.0], [0.0, 0.0, 7.992261]], "positions": [[1.413109, 1.412932, 7.992041], [4.239109, 1.413068, 0.00022], [1.412891, 4.238932, 7.992041], [4.238891, 4.239068, 0.00022], [-0.000508, -0.000347, 1.998065], [2.826508, 2.825653, 1.998065], [1.413109, 1.412932, 3.99635], [4.239109, 1.413068, 3.99591], [1.412891, 4.238932, 3.99635], [4.238891, 4.239068, 3.99591], [5.652508, 0.000347, 5.994196], [2.825492, 2.826347, 5.994196], [0.0, -0.0, 0.0], [2.826, 2.826, 0.0], [0.0, -0.0, 3.99613], [2.826, 2.826, 3.99613], [2.825328, -0.000307, 1.998065], [0.000672, 2.825693, 1.998065], [2.826672, 0.000307, 5.994196], [-0.000672, 2.826307, 5.994196]]}}, {"material": "Ba₀.₅Pb₀.₅TiO₃", "is_an_ordered_model_of_an_alloy": true, "strains_along_the_cell_vectors_in_the_plane_percent": [0.82, 0.82], "principal_strains_in_the_plane_percent": [0.82, 0.82], "strain_along_the_growth_percent": -0.59, "mean_bonds_A": {"Ti–O": 1.989}, "mean_B_O_B_angles_degrees": {"in the plane": 179.3, "across the plane": 180.0}, "electronic_permittivity_r2scan": 6.75, "share_of_exact_exchange": 0.148, "orbitals_of_the_edges_r2scan": {"valence": {"O 2p": 0.754, "Pb 6s": 0.245}, "conduction": {"Ti 3d": 0.998}}, "gap_eV": {"r²SCAN": 1.877, "HSE06": 2.687, "dielectric-dependent hybrid": 2.623, "that hybrid with spin–orbit coupling": 2.592}, "structure_before_relaxing_A": {"symbols": ["O", "O", "O", "O", "O", "O", "O", "O", "O", "O", "O", "O", "Ti", "Ti", "Ti", "Ti", "Ba", "Pb", "Ba", "Pb"], "cell": [[5.652, 0.0, 0.0], [0.0, 5.652, 0.0], [0.0, 0.0, 7.890218]], "positions": [[1.2717, 1.5543, -0.197233], [4.0977, 1.2717, 0.197233], [1.5543, 4.3803, -0.197233], [4.3803, 4.0977, 0.197233], [0.282633, 0.0, 1.972554], [2.543367, 2.826, 1.972554], [1.2717, 1.5543, 4.142341], [4.0977, 1.2717, 3.747876], [1.5543, 4.3803, 4.142341], [4.3803, 4.0977, 3.747876], [-0.282633, 0.0, 5.917663], [3.108633, 2.826, 5.917663], [0.0, 0.0, 0.0], [2.826, 2.826, 0.0], [0.0, 0.0, 3.945109], [2.826, 2.826, 3.945109], [2.826, 0.0, 1.972554], [0.0, 2.826, 1.972554], [2.826, 0.0, 5.917663], [0.0, 2.826, 5.917663]]}, "structure_after_relaxing_A": {"symbols": ["O", "O", "O", "O", "O", "O", "O", "O", "O", "O", "O", "O", "Ti", "Ti", "Ti", "Ti", "Ba", "Pb", "Ba", "Pb"], "cell": [[5.652, 0.0, 0.0], [0.0, 5.652, 0.0], [0.0, 0.0, 7.881953]], "positions": [[1.404769, 1.421229, 7.881803], [4.247219, 1.421221, 0.00019], [1.404781, 4.230779, 7.881763], [4.247231, 4.230771, 0.00015], [0.000204, -9.9e-05, 1.970488], [2.825642, 2.826025, 1.970488], [1.404769, 1.421229, 3.941126], [4.247219, 1.421221, 3.940786], [1.404781, 4.230779, 3.941167], [4.247231, 4.230771, 3.940827], [5.651796, 9.9e-05, 5.911465], [2.826358, 2.825975, 5.911465], [-0.0, 0.0, 0.0], [2.826, 2.826, 0.0], [-0.0, 0.0, 3.940976], [2.826, 2.826, 3.940976], [2.826021, 2.3e-05, 1.970488], [0.000168, 2.826131, 1.970488], [2.825979, -2.3e-05, 5.911465], [-0.000168, 2.825869, 5.911465]]}}], "superlattice": {"thicknesses_A": {"Ba₀.₅Pb₀.₅TiO₃": 21.7, "KNbO₃": 26.0}, "atoms_held": [1, 3, 6, 8, 11, 14, 17, 20, 23, 26, 29, 31, 34, 36, 39, 42, 45, 48, 51, 53, 56, 59, 63, 66, 70, 73, 76, 79, 82, 85, 89, 92, 95, 98, 102, 105, 108, 111, 115, 118], "structure_before_relaxing_A": {"symbols": ["O", "O", "O", "O", "O", "O", "O", "O", "O", "O", "O", "O", "O", "O", "O", "O", "O", "O", "O", "O", "O", "O", "O", "O", "O", "O", "O", "O", "O", "O", "O", "O", "O", "Ti", "Ti", "Ti", "Ti", "Ti", "Ti", "Ti", "Ti", "Ti", "Ti", "Ti", "Ba", "Ba", "Ba", "Pb", "Pb", "Pb", "Ba", "Ba", "Pb", "Pb", "Pb", "O", "O", "O", "O", "O", "O", "O", "O", "O", "O", "O", "O", "O", "O", "O", "O", "O", "O", "O", "O", "O", "O", "O", "O", "O", "O", "O", "O", "O", "O", "O", "O", "O", "O", "O", "O", "O", "O", "O", "Nb", "Nb", "Nb", "Nb", "Nb", "Nb", "Nb", "Nb", "Nb", "Nb", "Nb", "Nb", "Nb", "K", "K", "K", "K", "K", "K", "K", "K", "K", "K", "K", "K", "K"], "cell": [[5.652, 0.0, 0.0], [0.0, 5.652, 0.0], [0.0, 0.0, 47.650219]], "positions": [[1.404769, 1.421229, 47.650069], [1.404769, 1.421229, 7.881803], [1.404769, 1.421229, 15.763756], [4.247219, 1.421221, 7.882143], [4.247219, 1.421221, 15.764096], [1.404781, 4.230779, 47.650029], [1.404781, 4.230779, 7.881763], [1.404781, 4.230779, 15.763716], [4.247231, 4.230771, 7.882103], [4.247231, 4.230771, 15.764056], [0.000204, 5.651901, 1.970488], [0.000204, 5.651901, 9.852441], [0.000204, 5.651901, 17.734394], [2.825642, 2.826025, 1.970488], [2.825642, 2.826025, 9.852441], [2.825642, 2.826025, 17.734394], [1.404769, 1.421229, 3.941126], [1.404769, 1.421229, 11.823079], [1.404769, 1.421229, 19.705032], [4.247219, 1.421221, 3.940786], [4.247219, 1.421221, 11.822739], [4.247219, 1.421221, 19.704692], [1.404781, 4.230779, 3.941167], [1.404781, 4.230779, 11.82312], [1.404781, 4.230779, 19.705073], [4.247231, 4.230771, 3.940827], [4.247231, 4.230771, 11.82278], [4.247231, 4.230771, 19.704733], [5.651796, 9.9e-05, 5.911465], [5.651796, 9.9e-05, 13.793418], [2.826358, 2.825975, 5.911465], [2.826358, 2.825975, 13.793418], [2.826358, 2.825975, 21.675371], [-0.0, -0.0, 0.0], [-0.0, -0.0, 7.881953], [-0.0, -0.0, 15.763906], [2.826, 2.826, 7.881953], [2.826, 2.826, 15.763906], [-0.0, -0.0, 3.940976], [-0.0, -0.0, 11.822929], [-0.0, -0.0, 19.704882], [2.826, 2.826, 3.940976], [2.826, 2.826, 11.822929], [2.826, 2.826, 19.704882], [2.826021, 2.3e-05, 1.970488], [2.826021, 2.3e-05, 9.852441], [2.826021, 2.3e-05, 17.734394], [0.000168, 2.826131, 1.970488], [0.000168, 2.826131, 9.852441], [0.000168, 2.826131, 17.734394], [2.825979, 5.651977, 5.911465], [2.825979, 5.651977, 13.793418], [5.651832, 2.825869, 5.911465], [5.651832, 2.825869, 13.793418], [5.651832, 2.825869, 21.675371], [1.413109, 1.412932, 23.673216], [1.413109, 1.412932, 31.665477], [1.413109, 1.412932, 39.657738], [4.239109, 1.413068, 23.673656], [4.239109, 1.413068, 31.665917], [4.239109, 1.413068, 39.658178], [4.239109, 1.413068, 0.00022], [1.412891, 4.238932, 23.673216], [1.412891, 4.238932, 31.665477], [1.412891, 4.238932, 39.657738], [4.238891, 4.239068, 23.673656], [4.238891, 4.239068, 31.665917], [4.238891, 4.239068, 39.658178], [4.238891, 4.239068, 0.00022], [5.651492, 5.651653, 25.671501], [5.651492, 5.651653, 33.663762], [5.651492, 5.651653, 41.656023], [2.826508, 2.825653, 25.671501], [2.826508, 2.825653, 33.663762], [2.826508, 2.825653, 41.656023], [1.413109, 1.412932, 27.669786], [1.413109, 1.412932, 35.662047], [1.413109, 1.412932, 43.654308], [4.239109, 1.413068, 27.669346], [4.239109, 1.413068, 35.661607], [4.239109, 1.413068, 43.653868], [1.412891, 4.238932, 27.669786], [1.412891, 4.238932, 35.662047], [1.412891, 4.238932, 43.654308], [4.238891, 4.239068, 27.669346], [4.238891, 4.239068, 35.661607], [4.238891, 4.239068, 43.653868], [0.000508, 0.000347, 21.675371], [0.000508, 0.000347, 29.667632], [0.000508, 0.000347, 37.659893], [0.000508, 0.000347, 45.652154], [2.825492, 2.826347, 29.667632], [2.825492, 2.826347, 37.659893], [2.825492, 2.826347, 45.652154], [-0.0, -0.0, 23.673436], [-0.0, -0.0, 31.665697], [-0.0, -0.0, 39.657958], [2.826, 2.826, 23.673436], [2.826, 2.826, 31.665697], [2.826, 2.826, 39.657958], [2.826, 2.826, 0.0], [-0.0, -0.0, 27.669566], [-0.0, -0.0, 35.661827], [-0.0, -0.0, 43.654088], [2.826, 2.826, 27.669566], [2.826, 2.826, 35.661827], [2.826, 2.826, 43.654088], [2.825328, 5.651693, 25.671501], [2.825328, 5.651693, 33.663762], [2.825328, 5.651693, 41.656023], [0.000672, 2.825693, 25.671501], [0.000672, 2.825693, 33.663762], [0.000672, 2.825693, 41.656023], [2.826672, 0.000307, 21.675371], [2.826672, 0.000307, 29.667632], [2.826672, 0.000307, 37.659893], [2.826672, 0.000307, 45.652154], [5.651328, 2.826307, 29.667632], [5.651328, 2.826307, 37.659893], [5.651328, 2.826307, 45.652154]]}, "structure_after_relaxing_A": {"symbols": ["O", "O", "O", "O", "O", "O", "O", "O", "O", "O", "O", "O", "O", "O", "O", "O", "O", "O", "O", "O", "O", "O", "O", "O", "O", "O", "O", "O", "O", "O", "O", "O", "O", "Ti", "Ti", "Ti", "Ti", "Ti", "Ti", "Ti", "Ti", "Ti", "Ti", "Ti", "Ba", "Ba", "Ba", "Pb", "Pb", "Pb", "Ba", "Ba", "Pb", "Pb", "Pb", "O", "O", "O", "O", "O", "O", "O", "O", "O", "O", "O", "O", "O", "O", "O", "O", "O", "O", "O", "O", "O", "O", "O", "O", "O", "O", "O", "O", "O", "O", "O", "O", "O", "O", "O", "O", "O", "O", "O", "Nb", "Nb", "Nb", "Nb", "Nb", "Nb", "Nb", "Nb", "Nb", "Nb", "Nb", "Nb", "Nb", "K", "K", "K", "K", "K", "K", "K", "K", "K", "K", "K", "K", "K"], "cell": [[5.652, 0.0, 0.0], [0.0, 5.652, 0.0], [0.0, 0.0, 47.650219]], "positions": [[1.36847, 1.402388, 47.681546], [1.404769, 1.421229, 7.881803], [1.45455, 1.433509, 15.773279], [4.247219, 1.421221, 7.882143], [4.294166, 1.407335, 15.76931], [1.368482, 4.24962, 47.681506], [1.404781, 4.230779, 7.881763], [1.454562, 4.218499, 15.773239], [4.247231, 4.230771, 7.882103], [4.294178, 4.244657, 15.76927], [-0.000614, 5.651901, 1.971683], [0.000204, 5.651901, 9.852441], [0.003388, 5.651901, 17.739678], [2.862842, 2.826025, 1.997418], [2.825642, 2.826025, 9.852441], [2.807342, 2.826025, 17.747268], [1.459661, 1.428908, 3.948942], [1.404769, 1.421229, 11.823079], [1.328013, 1.426265, 19.709151], [4.309134, 1.409295, 3.944239], [4.247219, 1.421221, 11.822739], [4.215256, 1.446195, 19.716091], [1.459673, 4.2231, 3.948983], [1.404781, 4.230779, 11.82312], [1.328025, 4.225743, 19.709192], [4.309146, 4.242697, 3.94428], [4.247231, 4.230771, 11.82278], [4.215268, 4.205797, 19.716132], [5.654246, 9.9e-05, 5.924937], [5.651796, 9.9e-05, 13.793418], [2.913137, 2.825975, 5.91842], [2.826358, 2.825975, 13.793418], [2.775604, 2.825975, 21.690899], [0.106601, 0.0, -0.032722], [0.0, 0.0, 7.881953], [-0.088503, 0.0, 15.774625], [2.826, 2.826, 7.881953], [2.73695, 2.826, 15.769757], [-0.096473, 0.0, 3.932714], [0.0, 0.0, 11.822929], [0.102289, 0.0, 19.720194], [2.685401, 2.826, 3.947888], [2.826, 2.826, 11.822929], [2.971698, 2.826, 19.713984], [2.820628, 2.3e-05, 1.970323], [2.826021, 2.3e-05, 9.852441], [2.837592, 2.3e-05, 17.76936], [-0.082736, 2.826131, 2.026003], [0.000168, 2.826131, 9.852441], [0.059411, 2.826131, 17.705576], [2.793695, 5.651977, 5.920547], [2.825979, 5.651977, 13.793418], [5.504297, 2.825869, 5.948766], [5.651832, 2.825869, 13.793418], [5.749779, 2.825869, 21.460541], [1.440081, 1.412803, 23.679633], [1.413109, 1.412932, 31.665477], [1.37876, 1.418606, 39.659344], [4.272921, 1.421328, 23.66721], [4.239109, 1.413068, 31.665917], [4.196162, 1.415926, 39.656051], [4.204745, 1.418329, 0.017376], [1.439863, 4.239061, 23.679633], [1.412891, 4.238932, 31.665477], [1.378542, 4.233258, 39.659344], [4.272703, 4.230808, 23.66721], [4.238891, 4.239068, 31.665917], [4.195944, 4.23621, 39.656051], [4.204527, 4.233807, 0.017376], [5.640939, 5.651653, 25.674417], [5.651492, 5.651653, 33.663762], [5.64774, 5.651653, 41.644063], [2.825877, 2.825653, 25.674405], [2.826508, 2.825653, 33.663762], [2.826917, 2.825653, 41.657871], [1.375315, 1.412864, 27.67064], [1.413109, 1.412932, 35.662047], [1.449089, 1.413926, 43.648199], [4.201177, 1.412877, 27.673496], [4.239109, 1.413068, 35.661607], [4.271198, 1.415342, 43.65643], [1.375097, 4.239, 27.67064], [1.412891, 4.238932, 35.662047], [1.448871, 4.237938, 43.648199], [4.200959, 4.239259, 27.673496], [4.238891, 4.239068, 35.661607], [4.27098, 4.236794, 43.65643], [0.005219, 0.000347, 21.695465], [-0.012545, 0.000347, 29.670183], [0.000508, 0.000347, 37.659893], [0.01027, 0.000347, 45.648392], [2.811941, 2.826347, 29.670616], [2.825492, 2.826347, 37.659893], [2.821163, 2.826347, 45.648142], [-0.104155, 0.0, 23.670795], [0.0, 0.0, 31.665697], [0.11333, 0.0, 39.687774], [2.729022, 2.826, 23.671748], [2.826, 2.826, 31.665697], [2.934449, 2.826, 39.623573], [2.897366, 2.826, -0.087916], [0.116006, 0.0, 27.670231], [0.0, 0.0, 35.661827], [-0.117949, 0.0, 43.710983], [2.942993, 2.826, 27.671141], [2.826, 2.826, 35.661827], [2.708095, 2.826, 43.589056], [2.824006, 5.651693, 25.675216], [2.825328, 5.651693, 33.663762], [2.828722, 5.651693, 41.65191], [0.001588, 2.825693, 25.673554], [0.000672, 2.825693, 33.663762], [-0.011991, 2.825693, 41.651759], [2.827039, 0.000307, 21.652883], [2.849229, 0.000307, 29.678482], [2.826672, 0.000307, 37.659893], [2.810829, 0.000307, 45.651992], [5.675401, 2.826307, 29.678311], [5.651328, 2.826307, 37.659893], [5.646195, 2.826307, 45.666264]]}}, "run_times": ["r²SCAN relaxation of a strained layer in the DFT code, 4 runs (20 atoms): 16 to 40 s each on 16 vCPUs (AMD EPYC, Intel Xeon).", "r²SCAN bands and permittivity of a strained layer in the DFT code, 2 runs (20 atoms): 78 to 245 s each on 16 vCPUs (Intel Xeon).", "r²SCAN, HSE06, dielectric-dependent hybrid and spin–orbit levels of a strained layer in the DFT code, 2 runs (20 atoms): 92 to 166 s each on 16 vCPUs (AMD EPYC).", "r²SCAN relaxation of the superlattice (120 atoms): 311 s on 16 vCPUs (AMD EPYC)."]}